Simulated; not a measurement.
{"material": "bilayer NbSe₃", "family": "van der Waals bilayers", "design": {"layer": "NbSe3"}, "joint": "bilayer NbSe₃", "method": "Two layers in vacuum, at 0 K, with their atoms and lattice relaxed in r²SCAN+rVV10 (PAW, 500 eV, and 700 eV for the lattice). They are also pressed up to 1.2 Å closer and relaxed again, and the lower minimum is kept. Stiffnesses are those between the layers' centres of mass, with each plane of atoms free to move as a whole, and that for shear is the mean of two directions. The parted layers keep the joint's lattice. Where a crystal has two unlike gaps that alternate, only one is calculated. Band gaps are found on a k-mesh, where any spin–orbit shift is r²SCAN's, and any shift to HSE06 is interpolated from a mesh that may be coarser. Energies and forces have no spin–orbit coupling or dipole correction. No other stacking, magnetic order or charge-density wave is sought.", "check_against_measurements": {"summary": "Against the shear modes of few-layer graphene, hBN and 18 stacks of chalcogenides, measured by Raman scattering or pump and probe, the mean shear stiffness was 38% off in a change between two of them, and it met the check's bar only without Bi₂Te₃ (Zhao et al., 2014), which had been set aside beforehand. It was too low in every case, and by 26 to 62% in the tellurides, among them MnBi₂Te₄ (Bartram et al., 2022), the only magnet or ternary, and one crystal's softer direction was threefold off (Froehlicher et al., 2017). Against breathing modes the normal stiffness was too low in 17 of 20 crystals, and most of its error is from Bi₂Te₃ and MnBi₂Te₄, whose measurements others contradict. The gap was 0.15 Å wider on average than 26 bulk crystals' (Crystallography Open Database), or 0.08 Å without the four whose outermost atoms are pnictogens. The work of separation missed its bar, and at 0.19 J/m² off in a change did no better than predicting none.", "properties": {"shear stiffness": {"bar": "met", "least_change_taken_as_resolved": "40%"}, "normal stiffness": {"bar": "missed, with an error in a change of 76% on all 20 crystals, against a bar of 28%, and 104% for predicting no change", "least_change_taken_as_resolved": "80%"}, "gap between the layers": {"bar": "missed, with an error in a change of 0.33 Å, against a bar of 0.15, and 0.64 for predicting no change", "least_change_taken_as_resolved": "0.35 Å"}}, "failed": {"work of separation": "an error in a change of 0.19 J/m², against a bar of 0.10 and 0.19 for predicting no change"}}, "start": "The layers began as they lie in a library's structure of the crystal, which a learned potential had relaxed. Their gap began at 3.89 Å. Once relaxed, they were pressed 1.2 Å closer and relaxed again, which led to the same energy, within 0.002 J/m².", "spins": "The calculation has no spin polarisation.", "k_mesh": [16, 10], "values": {"normal_stiffness_GPa_per_nm": 76.3, "breathing_mode_per_cm": 26.8, "breathing_mode_share_of_rigid_motion": 0.99, "shear_stiffness_GPa_per_nm": 17.2, "shear_modes_per_cm": [9.3, 15.5], "gap_between_outermost_nuclei_angstrom": 3.137, "nearest_atoms": "Se–Se", "nearest_distance_angstrom": 3.8, "work_of_separation_J_per_m2": 0.428, "rigid_pull_angstrom_and_J_per_m2": [[-0.3615, 0.0823], [-0.1815, 0.0172], [-0.0015, 0.0], [0.1785, 0.0114], [0.3585, 0.0385], [0.5385, 0.073], [0.7185, 0.1097], [0.8985, 0.1455], [1.0785, 0.1788]], "one_layer_as_it_lies_in_the_joint": {"method": "r²SCAN+rVV10 without spin–orbit coupling", "band_gap_eV": 0}, "bilayer": {"method": "r²SCAN+rVV10 without spin–orbit coupling", "band_gap_eV": 0}}, "structure_before_relaxing": {"lattice_angstrom": [[3.5142, 0.0, 0.0], [-0.0011, 5.3078, 0.0], [0.0, 0.0, 32.4]], "symbols": ["Nb", "Nb", "Se", "Se", "Se", "Se", "Se", "Se", "Nb", "Nb", "Se", "Se", "Se", "Se", "Se", "Se"], "positions_angstrom": [[0.903, 4.588, 12.735], [2.658, 1.936, 9.568], [0.902, 1.933, 11.597], [2.661, 0.578, 14.257], [2.66, 3.284, 14.249], [2.659, 4.591, 10.706], [0.901, 3.24, 8.053], [0.902, 0.638, 8.046], [0.952, 0.496, 22.832], [2.706, 3.152, 19.665], [0.95, 3.149, 21.694], [2.709, 1.794, 24.354], [2.708, 4.5, 24.347], [2.708, 0.499, 20.803], [0.949, 4.456, 18.151], [0.95, 1.854, 18.143]], "layer": [0, 0, 0, 0, 0, 0, 0, 0, 1, 1, 1, 1, 1, 1, 1, 1]}, "structure": {"lattice_angstrom": [[3.4801, 0.0004, 0.0], [-0.0006, 5.2962, 0.0], [0.0, 0.0, 30.24]], "symbols": ["Nb", "Nb", "Se", "Se", "Se", "Se", "Se", "Se", "Nb", "Nb", "Se", "Se", "Se", "Se", "Se", "Se"], "positions_angstrom": [[0.918, 4.545, 12.03], [2.658, 1.899, 8.939], [0.918, 1.898, 10.936], [2.658, 0.531, 13.552], [2.658, 3.258, 13.542], [2.658, 4.546, 10.032], [0.918, 3.179, 7.414], [0.918, 0.617, 7.415], [0.918, 0.529, 21.303], [2.657, 3.179, 18.212], [0.917, 3.177, 20.209], [2.657, 1.81, 22.826], [2.657, 4.544, 22.827], [2.658, 0.529, 19.306], [0.917, 4.465, 16.7], [0.917, 1.896, 16.689]], "layer": [0, 0, 0, 0, 0, 0, 0, 0, 1, 1, 1, 1, 1, 1, 1, 1]}, "run_times": ["r²SCAN+rVV10 relaxation of the lattice in the DFT code, 2 runs (16 atoms): 594 to 632 s each on 16 vCPUs (Intel Xeon).", "r²SCAN+rVV10 relaxation, 3 runs (8 to 16 atoms): 40 to 129 s each on 16 vCPUs (AMD EPYC, Intel Xeon).", "r²SCAN+rVV10 single points, 9 runs (16 atoms): 204 to 866 s each on 16 vCPUs (AMD EPYC, Intel Xeon).", "r²SCAN+rVV10 band edges, 2 runs (8 to 16 atoms): 29 to 30 s each on 16 vCPUs (AMD EPYC, Intel Xeon)."]}